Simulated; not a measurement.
{"material": "amorphous SiO₂/largely crystalline HfO₂ with an oxide layer of 75% Ge and 25% Zr", "family": "dipole layers between amorphous silica and largely crystalline hafnia", "design": {"dopant": "Zr", "codopant": "Ge", "share": 75}, "added_cations_1e14_per_cm2": {"Ge": 5.44, "Zr": 1.81}, "method": "Learned potentials made this structure. NEP89 quenched the two films, and PET-MAD relaxed them, and then, with every mass set to 25 u, melted the middle of the stack at 5000 K, held it at 3200 K for 4.5 ps, cooled it to 1400 K in 9 ps and then to 100 K, and relaxed it. r²SCAN at 500 eV (PAW, Γ point, dipole correction) then relaxed it for up to 12 steps, towards 0.12 eV/Å. Atoms tagged 0 stayed where the potentials put them, and those tagged 2 moved as one body. The undoped stacks' and crystalline oxides' values were calculated beforehand in the DFT code, with the same PAW files. A threshold shift is the vacuum step of a blank, which is the same stack with a layer of HfO₂, less this stack's.", "check_against_measurements": "This method missed its check: for six elements, differences between mean shifts were 0.32 V off, where 0.25 was allowed and predicting no change gives 0.44. That supports a large change's direction, and not its size. The other quantities are unchecked. No measured shift was compared for Ge. No measured shift was compared for Zr.", "limits": "There is no silicon channel, gate metal or fixed charge, and the layer was put at the interface by hand. The potentials have no explicit long-range electrostatics. PET-MAD's energies favour large dipoles more than r²SCAN's do, so it probably exaggerates differences between layers. The slab's free faces can set its gap. The melt's height is fixed by an assumed volume for each oxide, which the added thickness mostly repeats.", "note": "This is one small glass. Its step scatters from glass to glass by 0.6 to 1.2 V, depending on the layer, so only the mean of many is a prediction. A state's shares are as the DFT code divides it among the atoms, and another division would give other shares.", "zero_of_the_shifts": "The blank only adds HfO₂ to HfO₂, which should shift nothing, yet its vacuum step lies 0.26 ± 0.05 V from that of the stack with no layer, for an unknown cause. So the zero of these shifts is unsure by about that much, and those from the blank were mostly more negative than the measured ones. This layer's mean shift is negative from the blank and positive from the stack with no layer, so the calculation doesn't show which way it moves a threshold.", "threshold_shift_of_all_cells_V": {"mean": -0.076, "standard_error": 0.07, "cells": 124, "mean_from_the_stack_with_no_layer": 0.179}, "r2SCAN": {"vacuum_step_hafnia_less_silica_eV": -0.762, "slab_gap_eV": 3.358, "highest_filled_state_shares": {"O": 0.94, "Si": 0.0, "Hf": 0.06, "Ge": 0.0, "Zr": 0.0}, "lowest_empty_state_shares": {"O": 0.61, "Si": 0.08, "Hf": 0.03, "Ge": 0.25, "Zr": 0.04}, "threshold_shift_V": -0.34, "largest_force_left_eV_per_angstrom": 0.075, "dopants": {"Ge": {"effective_coordination_number": 3.86, "oxygen_bond_angstrom": 1.753, "share_of_its_oxygens_on_Si": 0.43, "share_of_its_oxygens_on_Hf": 0.57}, "Zr": {"effective_coordination_number": 4.89, "oxygen_bond_angstrom": 2.051, "share_of_its_oxygens_on_Si": 0.55, "share_of_its_oxygens_on_Hf": 0.55}}, "Si_O_Si_bridges": 37, "oxygens_on_one_Si": 22, "O_O_bonds": 0}, "structure_from_the_learned_potentials": {"cell_angstrom": [10.5, 10.5, 29.0], "elements": "O Si O Si O O Si Si O Si O Si O O O O Si O O O O Si Si O O O Si O O O O O Si O O O O Si O O O O Si O O Si Si Si O O O Si O O Si O O O O O O Si Si O O O O O Si Si Si Si O O O O O Hf O Hf O Hf O O O O Hf O O O Hf O O O Hf Hf O O O O O Hf O O O Hf O O O O O Hf Hf Hf Hf Hf Hf O O Hf O O O O Hf Hf O Hf O O Hf O Hf O O O O Hf Hf Hf O O O O O Ge O O Ge Zr O O O Ge O O O O O O Ge O Ge O Zr O Ge O", "tags": "110001111000001110101000011001101010100010010100000011001001111111111100121211121111221212211211111221221222122112122122212212122222111122121211111111111111111111111111", "positions_angstrom": [[7.83, 1.112, 11.837], [5.429, 5.382, 12.475], [5.775, 4.204, 5.451], [0.482, 7.724, 6.094], [7.397, 4.171, 7.461], [2.82, 3.646, 9.827], [6.827, 1.159, 10.584], [0.342, 0.625, 10.698], [10.346, 0.034, 12.072], [7.151, 4.893, 6.014], [1.87, 5.605, 8.33], [2.647, 4.184, 8.34], [4.549, 8.046, 6.352], [10.038, 4.964, 7.326], [6.966, 2.429, 9.555], [5.934, 5.664, 10.92], [6.082, 6.864, 9.809], [0.224, 9.252, 5.55], [7.514, 7.651, 9.662], [6.677, 8.81, 7.465], [2.262, 4.057, 12.255], [1.114, 0.074, 6.003], [10.056, 5.0, 5.695], [2.691, 8.866, 8.256], [0.391, 0.531, 7.371], [0.245, 3.942, 10.668], [1.713, 3.336, 10.968], [0.072, 7.45, 7.67], [1.223, 1.496, 5.222], [9.952, 6.112, 9.711], [9.583, 1.306, 14.373], [8.544, 4.627, 5.19], [2.378, 9.262, 9.764], [0.797, 4.043, 5.214], [1.006, 3.222, 14.43], [3.434, 2.932, 5.506], [6.898, 10.261, 9.728], [5.918, 7.465, 6.983], [4.088, 4.281, 7.605], [10.306, 6.548, 5.212], [9.315, 8.396, 13.31], [8.363, 1.619, 7.556], [0.286, 5.98, 8.35], [8.748, 3.688, 14.16], [2.669, 10.062, 6.056], [8.328, 5.033, 13.44], [9.507, 0.617, 8.178], [7.537, 9.067, 8.811], [5.611, 6.534, 8.276], [2.092, 7.518, 6.042], [8.942, 9.605, 8.283], [4.738, 3.371, 6.408], [4.307, 6.641, 12.778], [9.757, 1.237, 9.665], [7.131, 2.637, 7.946], [1.788, 3.089, 7.468], [0.397, 6.285, 12.093], [5.706, 2.26, 7.179], [6.842, 6.506, 6.046], [9.089, 6.218, 14.311], [3.445, 10.378, 10.286], [9.999, 2.797, 14.791], [5.386, 9.573, 13.964], [5.118, 8.048, 10.393], [1.52, 7.035, 14.351], [0.917, 9.86, 9.857], [2.459, 8.049, 10.896], [1.521, 1.724, 10.962], [1.45, 9.558, 16.483], [10.061, 5.334, 11.104], [1.808, 2.898, 5.83], [3.081, 8.616, 6.69], [5.56, 3.754, 19.856], [2.051, 9.02, 23.806], [5.559, 0.046, 20.14], [5.551, 9.018, 23.802], [6.375, 6.171, 18.833], [2.725, 6.369, 18.937], [7.188, 9.27, 18.397], [3.802, 2.62, 23.368], [0.692, 2.276, 18.727], [3.745, 3.197, 19.771], [3.975, 6.85, 17.048], [3.926, 2.638, 15.834], [3.804, 4.09, 21.977], [7.303, 4.089, 21.986], [4.93, 1.065, 16.803], [2.06, 6.577, 23.75], [4.644, 9.727, 17.5], [0.3, 4.093, 21.989], [7.3, 2.616, 23.372], [4.224, 7.962, 19.332], [8.685, 5.187, 17.608], [9.05, 6.576, 23.757], [3.744, 9.944, 19.336], [10.074, 2.908, 20.151], [8.122, 9.562, 15.232], [4.2, 9.494, 12.712], [3.502, 4.388, 18.09], [2.054, 3.769, 23.798], [7.305, 1.364, 21.786], [7.513, 7.803, 14.495], [3.809, 6.618, 21.791], [0.293, 1.367, 21.791], [5.286, 0.344, 14.882], [5.554, 5.207, 22.274], [0.298, 9.338, 21.992], [7.304, 6.616, 21.795], [8.659, 5.022, 11.86], [3.8, 9.338, 21.985], [9.049, 3.767, 23.806], [8.746, 8.966, 17.066], [2.98, 3.311, 13.904], [3.802, 7.869, 23.378], [7.4, 0.606, 19.374], [0.301, 7.872, 23.385], [9.051, 5.208, 22.281], [1.646, 7.609, 20.016], [5.552, 1.324, 23.738], [7.301, 7.868, 23.382], [3.8, 1.363, 21.786], [9.19, 10.363, 20.205], [7.303, 9.336, 21.987], [5.552, 6.574, 23.751], [0.475, 9.089, 19.706], [0.299, 2.62, 23.376], [2.334, 4.761, 20.174], [5.552, 10.452, 22.269], [0.303, 6.619, 21.8], [9.049, 9.019, 23.81], [2.049, 10.455, 22.274], [5.548, 3.766, 23.798], [5.734, 7.794, 17.954], [5.274, 8.124, 14.745], [7.328, 7.484, 16.442], [5.981, 4.274, 16.754], [2.049, 1.328, 23.742], [9.049, 10.456, 22.275], [7.037, 4.367, 18.426], [2.054, 5.209, 22.276], [4.82, 4.032, 12.973], [9.047, 1.325, 23.749], [9.602, 4.924, 19.997], [8.306, 2.595, 19.427], [2.683, 9.061, 15.578], [3.994, 7.974, 11.679], [9.84, 2.848, 16.42], [6.766, 9.283, 13.139], [4.261, 4.251, 16.525], [3.361, 7.225, 15.181], [1.788, 9.338, 18.069], [1.285, 0.699, 16.339], [9.339, 0.31, 17.73], [9.92, 5.978, 18.522], [6.555, 1.515, 17.742], [3.476, 5.066, 15.163], [0.069, 8.783, 16.177], [1.054, 5.951, 17.914], [5.374, 1.379, 11.293], [3.202, 1.49, 13.076], [0.04, 1.513, 17.267], [6.794, 5.73, 13.462], [0.021, 7.144, 13.555], [3.785, 1.524, 18.583], [8.74, 10.496, 13.224], [9.629, 7.764, 18.665], [3.891, 0.689, 11.754], [1.961, 10.424, 20.239]]}, "structure_after_r2SCAN": {"cell_angstrom": [10.5, 10.5, 29.0], "elements": "O Si O Si O O Si Si O Si O Si O O O O Si O O O O Si Si O O O Si O O O O O Si O O O O Si O O O O Si O O Si Si Si O O O Si O O Si O O O O O O Si Si O O O O O Si Si Si Si O O O O O Hf O Hf O Hf O O O O Hf O O O Hf O O O Hf Hf O O O O O Hf O O O Hf O O O O O Hf Hf Hf Hf Hf Hf O O Hf O O O O Hf Hf O Hf O O Hf O Hf O O O O Hf Hf Hf O O O O O Ge O O Ge Zr O O O Ge O O O O O O Ge O Ge O Zr O Ge O", "tags": "110001111000001110101000011001101010100010010100000011001001111111111100121211121111221212211211111221221222122112122122212212122222111122121211111111111111111111111111", "positions_angstrom": [[7.883, 1.093, 11.831], [5.497, 5.38, 12.481], [5.775, 4.204, 5.451], [0.482, 7.724, 6.094], [7.397, 4.171, 7.461], [2.834, 3.639, 9.82], [6.862, 1.155, 10.592], [0.376, 0.614, 10.692], [10.394, 0.006, 12.065], [7.151, 4.893, 6.014], [1.87, 5.605, 8.33], [2.647, 4.184, 8.34], [4.549, 8.046, 6.352], [10.038, 4.964, 7.326], [6.976, 2.426, 9.555], [5.986, 5.659, 10.919], [6.115, 6.854, 9.803], [0.224, 9.252, 5.55], [7.54, 7.645, 9.644], [6.677, 8.81, 7.465], [2.34, 4.024, 12.269], [1.114, 0.074, 6.003], [10.056, 5.0, 5.695], [2.691, 8.866, 8.256], [0.391, 0.531, 7.371], [0.296, 3.942, 10.694], [1.757, 3.324, 10.986], [0.072, 7.45, 7.67], [1.223, 1.496, 5.222], [9.976, 6.102, 9.722], [9.672, 1.305, 14.359], [8.544, 4.627, 5.19], [2.422, 9.258, 9.778], [0.797, 4.043, 5.214], [1.086, 3.228, 14.441], [3.434, 2.932, 5.506], [6.903, 10.262, 9.725], [5.918, 7.465, 6.983], [4.088, 4.281, 7.605], [10.306, 6.548, 5.212], [9.408, 8.384, 13.333], [8.363, 1.619, 7.556], [0.286, 5.98, 8.35], [8.823, 3.677, 14.161], [2.669, 10.062, 6.056], [8.393, 5.023, 13.454], [9.507, 0.617, 8.178], [7.537, 9.067, 8.811], [5.611, 6.534, 8.276], [2.092, 7.518, 6.042], [8.942, 9.605, 8.283], [4.738, 3.371, 6.408], [4.387, 6.641, 12.784], [9.784, 1.225, 9.663], [7.131, 2.637, 7.946], [1.788, 3.089, 7.468], [0.463, 6.274, 12.107], [5.706, 2.26, 7.179], [6.842, 6.506, 6.046], [9.168, 6.2, 14.32], [3.487, 10.365, 10.319], [10.08, 2.793, 14.795], [5.492, 9.556, 13.976], [5.166, 8.042, 10.391], [1.619, 7.024, 14.361], [0.961, 9.854, 9.857], [2.52, 8.038, 10.906], [1.549, 1.715, 10.974], [1.589, 9.59, 16.509], [10.116, 5.336, 11.119], [1.808, 2.898, 5.83], [3.081, 8.616, 6.69], [5.77, 3.735, 19.856], [2.272, 9.059, 23.837], [5.769, 0.085, 20.169], [5.772, 9.057, 23.833], [6.523, 6.133, 18.827], [2.912, 6.374, 18.953], [7.365, 9.267, 18.444], [4.023, 2.659, 23.399], [0.837, 2.304, 18.73], [3.956, 3.208, 19.809], [4.13, 6.858, 17.072], [4.072, 2.627, 15.831], [4.025, 4.129, 22.008], [7.525, 4.128, 22.017], [5.114, 1.077, 16.822], [2.281, 6.616, 23.782], [4.839, 9.748, 17.515], [0.522, 4.132, 22.021], [7.522, 2.655, 23.404], [4.417, 7.995, 19.358], [8.863, 5.197, 17.643], [9.272, 6.615, 23.789], [3.957, 9.989, 19.368], [10.267, 2.946, 20.183], [8.227, 9.552, 15.25], [4.291, 9.478, 12.731], [3.695, 4.378, 18.11], [2.276, 3.808, 23.829], [7.526, 1.402, 21.818], [7.615, 7.788, 14.531], [4.031, 6.657, 21.823], [0.515, 1.406, 21.823], [5.424, 0.336, 14.883], [5.775, 5.246, 22.305], [0.52, 9.377, 22.024], [7.525, 6.655, 21.827], [8.716, 5.027, 11.874], [4.021, 9.377, 22.017], [9.27, 3.806, 23.837], [8.896, 8.982, 17.085], [3.06, 3.306, 13.931], [4.024, 7.908, 23.41], [7.61, 0.628, 19.392], [0.522, 7.91, 23.417], [9.272, 5.247, 22.313], [1.842, 7.614, 20.02], [5.774, 1.363, 23.769], [7.523, 7.907, 23.413], [4.021, 1.402, 21.818], [9.403, 10.394, 20.226], [7.525, 9.374, 22.019], [5.774, 6.613, 23.783], [0.676, 9.103, 19.746], [0.521, 2.659, 23.407], [2.55, 4.779, 20.206], [5.774, 10.491, 22.3], [0.525, 6.658, 21.832], [9.27, 9.058, 23.841], [2.271, 10.494, 22.306], [5.77, 3.805, 23.83], [5.914, 7.795, 18.003], [5.383, 8.11, 14.759], [7.474, 7.483, 16.469], [6.139, 4.273, 16.724], [2.271, 1.367, 23.774], [9.271, 10.495, 22.307], [7.205, 4.339, 18.399], [2.276, 5.248, 22.307], [4.882, 4.035, 12.983], [9.269, 1.364, 23.78], [9.841, 4.96, 20.024], [8.513, 2.626, 19.446], [2.816, 9.067, 15.602], [4.058, 7.972, 11.689], [9.921, 2.844, 16.422], [6.864, 9.252, 13.145], [4.412, 4.239, 16.525], [3.468, 7.22, 15.226], [1.935, 9.386, 18.091], [1.406, 0.726, 16.35], [9.446, 0.345, 17.74], [10.107, 5.997, 18.543], [6.74, 1.539, 17.758], [3.576, 5.067, 15.198], [0.207, 8.818, 16.197], [1.241, 5.958, 17.929], [5.417, 1.376, 11.318], [3.256, 1.468, 13.108], [0.162, 1.538, 17.282], [6.86, 5.714, 13.468], [0.113, 7.132, 13.579], [3.99, 1.538, 18.6], [8.813, 10.486, 13.232], [9.814, 7.78, 18.687], [3.948, 0.671, 11.786], [2.177, 10.438, 20.272]]}, "run_times": ["melt and quench of 2 cells with the learned potential PET-MAD, 64 runs (168 atoms): 2,061 to 5,232 s each on 4 vCPUs (AMD EPYC, Intel Xeon).", "r²SCAN relaxation, 128 runs (168 atoms): 105 to 713 s each on 16 vCPUs (AMD EPYC, Intel Xeon).", "HSE06 single point, 3 runs (168 atoms): 410 to 518 s each on 16 vCPUs (AMD EPYC)."]}